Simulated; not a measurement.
{"formula": "K3EuGe3O8(OH)2", "space_group": "Pnma", "property": "electric field gradients and quadrupole couplings", "method": {"name": "r²SCAN", "program": "dft", "known_error": "In our tests on 74 crystals, none a known magnet or with a U, 83 quadrupole couplings lay typically 10% from the measured ones, but small ones can be far off, and in four salts with nearly degenerate d orbitals Fe's Mössbauer splittings were mostly 1.6 to 3 times too large."}, "notes": ["The gradients are for atoms at rest. Vzz is the tensor's principal value of largest size. A coupling is the size of eQVzz/h, for the isotope's tabulated quadrupole moment Q (Stone, IAEA, INDC(NDS)-0833, 2021). A site's number counts its element's sites in the structure's order.", "Spin–orbit coupling is left out, which can move the gradients at and beside Eu. In our tests it moved some heavy elements' by next to nothing, and Bi's in Bi₂Se₃ by over half.", "The gradients are those of the magnetic state, whose order, uneven filling of the orbitals or slight distortion can give a site a gradient or an asymmetry that the structure's symmetry forbids. Where it makes a site's atoms differ, the largest is given. An NQR line leaves out the hyperfine field of that order, which would split it.", "Our tests had no ²H. Where water or a CH₃, NH₃ or NH₄ group turns, a measured coupling is an average, and can be far smaller.", "The remaining notes are on the crystal's structure and ground state.", "r²SCAN puts Eu's filled 4f levels too high, which narrows the gap of a compound of divalent Eu or closes it, and its volume can be 5% too small. It also binds trivalent Eu too weakly, by about 0.6 eV for each Eu atom beyond its usual error, in our test against measurement.", "Beside the open 4f shell of trivalent Ce, Eu or Yb, the gap in r²SCAN usually opens at the 4f levels, and was 4 to 8 times too narrow in our tests on five oxides.", "r²SCAN can choose the wrong magnetic order, or give one to a crystal that really has none."], "caution": "Some of these results are doubtful; see the notes after them.", "structure": {"cell": {"a": 13.729, "b": 13.684, "c": 6.09}, "sites": [["K", "4c", 0.1287, 0.25, 0.0744], ["K", "8d", 0.1321, 0.0187, 0.4129], ["Eu", "4c", 0.4567, 0.25, 0.9176], ["Ge", "4c", 0.2453, 0.25, 0.5806], ["Ge", "8d", 0.0989, 0.5974, 0.9112], ["O", "4c", 0.1206, 0.25, 0.5697], ["O", "4c", 0.2953, 0.25, 0.839], ["O", "8d", 0.0329, 0.6282, 0.1443], ["O", "8d", 0.0386, 0.6234, 0.6699], ["O", "8d", 0.1318, 0.0296, 0.9161], ["O", "8d", 0.2184, 0.6475, 0.9178], ["H", "8d", 0.0719, 0.0687, 0.8844]], "relaxed_in": "r²SCAN", "starting_structure": "a measured one from the Crystallography Open Database"}, "values": {"sites": {"K1": {"Vzz_1e21_V_per_m2": -2.08, "asymmetry": 0.77, "Vzz_axis": "towards a neighbouring O", "isotope": "39K", "quadrupole_coupling_size_MHz": 3.03, "highest_NQR_line_MHz": 1.66}, "K2": {"Vzz_1e21_V_per_m2": -2.12, "asymmetry": 0.47, "Vzz_axis": "towards a neighbouring O", "isotope": "39K", "quadrupole_coupling_size_MHz": 3.1, "highest_NQR_line_MHz": 1.6}, "Eu": {"Vzz_1e21_V_per_m2": null}, "Ge1": {"Vzz_1e21_V_per_m2": -8.92, "asymmetry": 0.81, "isotope": "73Ge", "quadrupole_coupling_size_MHz": 42.3, "highest_NQR_line_MHz": 6.66}, "Ge2": {"Vzz_1e21_V_per_m2": -6.85, "asymmetry": 0.9, "isotope": "73Ge", "quadrupole_coupling_size_MHz": 32.5, "highest_NQR_line_MHz": 5.04}, "O1": {"Vzz_1e21_V_per_m2": 8.79, "asymmetry": 0.06, "isotope": "17O", "quadrupole_coupling_size_MHz": 5.44, "highest_NQR_line_MHz": 1.63}, "O2": {"Vzz_1e21_V_per_m2": 9.34, "asymmetry": 0.12, "isotope": "17O", "quadrupole_coupling_size_MHz": 5.78, "highest_NQR_line_MHz": 1.73}, "O3": {"Vzz_1e21_V_per_m2": 8.74, "asymmetry": 0.23, "isotope": "17O", "quadrupole_coupling_size_MHz": 5.41, "highest_NQR_line_MHz": 1.61}, "O4": {"Vzz_1e21_V_per_m2": 9.19, "asymmetry": 0.07, "isotope": "17O", "quadrupole_coupling_size_MHz": 5.69, "highest_NQR_line_MHz": 1.7}, "O5": {"Vzz_1e21_V_per_m2": -9.81, "asymmetry": 0.93, "isotope": "17O", "quadrupole_coupling_size_MHz": 6.07, "highest_NQR_line_MHz": 1.62}, "O6": {"Vzz_1e21_V_per_m2": 9.81, "asymmetry": 0.75, "isotope": "17O", "quadrupole_coupling_size_MHz": 6.07, "highest_NQR_line_MHz": 1.67}, "H": {"Vzz_1e21_V_per_m2": 2.69, "asymmetry": 0.1, "isotope": "2H", "quadrupole_coupling_size_MHz": 0.186, "highest_NQR_line_MHz": 0.144}}}, "ground_state": {"method": "r²SCAN", "program": "dft", "energy_above_hull_meV_per_atom": 0, "magnetic_order": "ferromagnetic", "kind_of_order_is_decided_in_this_method": false}, "notes_on_the_results": {"notes": ["In 10²¹ V/m², Vzz comes out as +6.96 (asymmetry 0.90) at Eu. That isn't given as a value, since the f shell isn't half full, and this calculation can't be relied on for which of its orbitals are filled.", "Where the asymmetry is near 1, Vzz's sign and axis say little.", "The remaining notes are on the crystal's structure and ground state.", "Its Eu has a moment of about 6 μB, which marks it as trivalent, or nearly so. The real trivalent ion has no moment in its ground state, since its orbital moment, which is left out here, cancels its spin. r²SCAN also puts its one empty majority-spin 4f level at or just above the Fermi level, which closes any real gap or makes it far too narrow.", "The magnetic order is undecided, since the lowest states are too close to rank with confidence."]}, "run_times": {"this_property": ["r²SCAN single point with electric field gradients (76 atoms, 32 k-points, spin-polarised): 2.5 min on 16 vCPUs (AMD EPYC)."]}}